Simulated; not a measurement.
{"formula": "Ca8Ir2In", "space_group": "C2", "property": "electric field gradients and quadrupole couplings", "method": {"name": "r²SCAN", "program": "dft", "known_error": "These runs use's own PAW data, which differ from the ground state's."}, "notes": ["The gradients are for atoms at rest. Vzz is the tensor's principal value of largest size. A coupling is the size of eQVzz/h, for the isotope's tabulated quadrupole moment Q (Stone, IAEA, INDC(NDS)-0833, 2021). A site's number counts its element's sites in the structure's order.", "Spin–orbit coupling is left out, which can move the gradients at and beside Ir and In. In our tests it moved some heavy elements' by next to nothing, and Bi's in Bi₂Se₃ by over half."], "caution": "Some of these results are doubtful; see the notes after them.", "structure": {"cell": {"a": 9.185, "b": 13.595, "c": 6.744, "beta": 124.59}, "sites": [["Ca", "4c", 0.1012, 0, 0.3054], ["Ca", "4c", 0.1556, 0.3661, 0.9068], ["Ca", "4c", 0.2006, 0.6409, 0.0126], ["Ca", "4c", 0.2133, 0.7494, 0.5131], ["Ir", "2a", 0, 0.1915, 0], ["Ir", "2a", 0, 0.8166, 0], ["In", "2b", 0, 0.5392, 0.5]], "relaxed_in": "r²SCAN", "starting_structure": "a calculated one from the Alexandria database"}, "values": {"sites": {"Ca1": {"Vzz_1e21_V_per_m2": -1.33, "asymmetry": 0.34, "isotope": "43Ca", "quadrupole_coupling_size_MHz": 1.31, "highest_NQR_line_MHz": 0.278}, "Ca2": {"Vzz_1e21_V_per_m2": 2.94, "asymmetry": 0.66, "isotope": "43Ca", "quadrupole_coupling_size_MHz": 2.9, "highest_NQR_line_MHz": 0.593}, "Ca3": {"Vzz_1e21_V_per_m2": -2.04, "asymmetry": 0.96, "isotope": "43Ca", "quadrupole_coupling_size_MHz": 2.01, "highest_NQR_line_MHz": 0.389}, "Ca4": {"Vzz_1e21_V_per_m2": -4.22, "asymmetry": 0.36, "isotope": "43Ca", "quadrupole_coupling_size_MHz": 4.16, "highest_NQR_line_MHz": 0.88}, "Ir1": {"Vzz_1e21_V_per_m2": 8.95, "asymmetry": 0.1, "Vzz_axis": "at 27° to its shortest bond (to Ca)", "isotope": "191Ir", "quadrupole_coupling_size_MHz": 177, "highest_NQR_line_MHz": 88.5}, "Ir2": {"Vzz_1e21_V_per_m2": -8.42, "asymmetry": 0.46, "Vzz_axis": "at 61° to its shortest bond (to Ca)", "isotope": "191Ir", "quadrupole_coupling_size_MHz": 166, "highest_NQR_line_MHz": 85.9}, "In": {"Vzz_1e21_V_per_m2": 5.47, "asymmetry": 0.15, "isotope": "115In", "quadrupole_coupling_size_MHz": 102, "highest_NQR_line_MHz": 17.0}}}, "ground_state": {"method": "r²SCAN", "program": "dft", "energy_above_hull_meV_per_atom": 62, "magnetic_order": "none"}, "notes_on_the_results": {"notes": ["By Löwdin's projections in the DFT code, Ir1's d orbitals hold 8.42 electrons, and dxy + dx²−y² − (dxz + dyz)/2 − dz² is +0.01, with z along the axis of Vzz; Ir2's d orbitals hold 8.43 electrons, and dxy + dx²−y² − (dxz + dyz)/2 − dz² is −0.01, with z along the axis of Vzz. These counts move charge from anions to cations, so they compare only between sites with like neighbours, and to about 0.03 electron. A positive imbalance makes Vzz more positive, but uneven p orbitals, which aren't counted, often outweigh it.", "The gradient at Ir1 and Ir2 is less sure than the known error says.", "At Ca1, Ca2, Ca3, Ca4 and In, a coarser mesh of k-points may change the gradient by up to a quarter, or by 0.04 × 10²¹ V/m² where it is small.", "Where the asymmetry is near 1, Vzz's sign and axis say little."]}, "run_times": {"this_property": ["r²SCAN single point with electric field gradients (11 atoms, 588 k-points): 2.4 min on 4 vCPUs (Intel Xeon).", "r²SCAN single point with electric field gradients on a coarser k-mesh as a check (11 atoms, 288 k-points): 1.8 min on 4 vCPUs (Intel Xeon).", "r²SCAN single point (11 atoms, 288 k-points): 28 s on 16 vCPUs (AMD EPYC).", "Together these used 24 vCPU-minutes."]}}